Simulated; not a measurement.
{"formula": "TaNb12Bi3", "space_group": "Pmmm", "property": "relaxed structure and formation energy", "method": {"name": "r²SCAN", "program": "dft", "known_error": "On alloys and other crystals with few anions or none in our tests, it missed measured formation enthalpies by 0.05 eV per atom and volumes by 1.5% on average. Its competing phases and elements may have used any of our builds. Put on one zero, their energies agreed within 0.13 meV per atom in nine of ten, but about one magnetic run in fifty ended in another state."}, "notes": ["A learned potential took the relaxation's first steps, and DFT finished it. No distortion of lower symmetry was looked for, except any that an order of spins or orbitals brings, so the crystal may be unstable against one.", "The values with spin–orbit coupling rest on a further run, with no atom moved. All the others leave it out. In our tests on four compounds of Pb, formation energies lay 0.12 eV per atom below measured enthalpies on average without the coupling, and 0.03 below with it.", "The hull is built from a list of measured and predicted phases of these elements, in the same method. Most of those were relaxed by a learned potential and then loosely by DFT, which in a few left the potential's cell as it was.", "In our tests the cohesive energies of 22 transition metals missed by 0.4 eV per atom on average, and a compound carries its elements' errors in proportion.", "Without spin–orbit coupling, which lowers free atoms of Tl, Pb, Bi and Po, the cohesive energy is too high.", "The states at the Fermi level are averaged over about 0.1 eV.", "A label such as Nb1 counts that element's sites, in the structure's order.", "The formation energy is relative to bcc Ta, bcc Nb and rhombohedral Bi.", "Our list of phases has no other structure of this formula, so none was compared."], "values": {"formation_energy_eV_per_atom": -0.05, "energy_above_hull_meV_per_atom": 0, "cohesive_energy_eV_per_atom": 5.8, "band_gap_eV": 0.0, "states_at_fermi_level_per_eV_per_atom": 0.55, "unenhanced_sommerfeld_coefficient_mJ_per_K2_per_mol_of_atoms": 1.29, "density_g_per_cm3": 10.49, "volume_Å3_per_atom": 19.03, "magnetic_order": "none", "formation_energy_with_spin_orbit_eV_per_atom": -0.023, "band_gap_with_spin_orbit_eV": 0.0, "states_at_fermi_level_with_spin_orbit_per_eV_per_atom": 0.56, "dimensions_of_bonding": 3, "is_polar": false, "nearest_neighbours_Å": {"Nb–Nb": 2.54, "Ta–Nb": 2.91, "Nb–Bi": 2.99}, "neighbours": {"Ta": "12 Nb (4 at 2.91 and 8 at 2.96 Å) [distorted icosahedron]", "Nb1 and Nb3": "10 Nb (2 at 2.54 to 2.77 and 8 at 3.21 to 3.27 Å), 2 Ta at 2.96 Å and 2 Bi at 2.99 to 3.01 Å", "Nb2 and Nb4": "10 Nb (2 at 2.66 to 2.72 and 8 at 3.27 to 3.33 Å) and 4 Bi at 2.99 Å", "Nb5": "10 Nb (2 at 2.60 to 2.74 and 8 at 3.21 to 3.33 Å), 1 Ta at 2.91 Å and 3 Bi (2 at 3.00 and 1 at 3.02 Å)", "Bi1 and Bi2": "12 Nb at 2.99 to 3.02 Å [icosahedron]"}, "lowest_mixture_of_other_formulas": [{"formula": "Nb3Bi", "space_group": "Pm-3n", "share_of_atoms": 0.5, "formation_energy_eV_per_atom": -0.047, "structure_is_from": "the Materials Project"}, {"formula": "TaNb6Bi", "space_group": "Pm-3", "share_of_atoms": 0.5, "formation_energy_eV_per_atom": -0.049, "structure_is_by_analogy": true}], "energy_above_that_mixture_meV_per_atom": -2}, "structure": {"cell": {"a": 5.339, "b": 5.343, "c": 10.671}, "sites": [["Ta", "1a", 0, 0, 0], ["Nb", "2k", 0.2408, 0.5, 0], ["Nb", "2l", 0.2513, 0.5, 0.5], ["Nb", "2s", 0.5, 0, 0.1189], ["Nb", "2s", 0.5, 0, 0.3739], ["Nb", "4u", 0, 0.2433, 0.2444], ["Bi", "1c", 0, 0, 0.5], ["Bi", "2t", 0.5, 0.5, 0.2488]], "relaxed_in": "r²SCAN", "before_relaxation": {"source": "a guess, made by putting other elements into another crystal's structure, and relaxing or resizing it with learned potentials", "space_group": "Pmmm", "cell": {"a": 5.342, "b": 5.36, "c": 10.677}, "sites": [["Ta", "1a", 0, 0, 0], ["Nb", "2k", 0.2389, 0.5, 0], ["Nb", "2l", 0.251, 0.5, 0.5], ["Nb", "2s", 0.5, 0, 0.1201], ["Nb", "2s", 0.5, 0, 0.3753], ["Nb", "4u", 0, 0.2442, 0.245], ["Bi", "1c", 0, 0, 0.5], ["Bi", "2t", 0.5, 0.5, 0.2477]]}}, "notes_on_the_results": {"notes": ["The relaxed crystal is itself among the listed phases, one built by analogy with a form of TaNb₁₂Sn₃.", "No lower state came from starting with parallel or opposed spins."]}, "run_times": {"relaxation_and_ground_state": ["The learned potential PET-MAD, first guess at the structure, which DFT may not use (16 atoms): 12 s on 4 vCPUs (AMD EPYC).", "r²SCAN single point, 5 runs (16 atoms): from 13 s (120 k-points, light settings) to 23 s (36 k-points, spin-polarised) on 4 vCPUs (AMD EPYC), summing to 79 s.", "r²SCAN single point, 9 runs: from 9 s (16 atoms, 100 k-points, spin-polarised, light settings) to 23 s (32 atoms, 60 k-points, spin-polarised, light settings) on 16 vCPUs (AMD EPYC), summing to 2.3 min.", "r²SCAN relaxation (16 atoms, 144 k-points, 5 steps): 12 s on 16 vCPUs (AMD EPYC).", "r²SCAN single point with band energies (16 atoms, 144 k-points, bands at 152 k-points): 14 s on 16 vCPUs (AMD EPYC).", "r²SCAN single point with density of states (16 atoms, 64 k-points, 512-point k-mesh for the density of states): 14 s on 16 vCPUs (AMD EPYC).", "r²SCAN+SOC single point with density of states (16 atoms, 64 k-points, 512-point k-mesh for the density of states): 61 s on 16 vCPUs (Intel Xeon).", "Together these used 70 vCPU-minutes."]}}